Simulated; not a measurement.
{"formula": "ZnCo4O8", "space_group": "C2/m", "property": "refractive index and optical absorption", "method": {"name": "r²SCAN+U by independent particles, moved to HSE06's gap, without excitons, local fields, phonons or spin–orbit coupling", "program": "dft", "known_error": "We have no test on magnets, and in our tests on 54 other crystals with direct gaps over 1.2 eV, it missed the refractive index measured below the gap by 3% on average."}, "notes": ["In a magnet one shift for all transitions is crude, and those within an ion's own shell, which colour many such crystals, are missing.", "The onsets share the error of HSE06's gap. In our tests on 44 magnetic insulators of 3d metals, HSE06 missed the measured gap, mostly an edge of absorption, by 0.7 eV on average, and was usually too wide.", "Coordinates of k are in the reciprocal axes of the conventional cell.", "The remaining notes are on the crystal's structure and ground state.", "In our tests on oxides, the gap in r²SCAN with a U missed measured ones by 0.5 eV on average, and was about as often too wide as too narrow.", "r²SCAN+U can choose the wrong magnetic order, or give one to a crystal that really has none.", "With a U, an order of the d orbitals can distort a crystal far more than it really does."], "caution": "The crystal's structure or ground state is in some doubt; see the notes after the results.", "values": {"refractive_index_at_long_wavelengths": 2.56, "electronic_permittivity": 6.57, "refractive_index_at_589_nm": 2.83, "refractive_index_at_589_nm_by_polarisation": {"nearly perpendicular to the ab plane": 2.44, "along b": 2.98, "at 3° from a": 3.03}, "birefringence_at_long_wavelengths": 0.428, "birefringence_at_589_nm": 0.583, "abbe_number": null, "onset_of_direct_absorption_at_1_per_μm_eV": 2.44, "onset_above_band_gap_eV": 0.09, "onset_of_direct_absorption_at_10_per_μm_eV": 2.97, "direct_absorption_at_589_nm_per_μm": 0, "efficiency_of_an_ideal_solar_cell_0.5_μm_thick_by_direct_absorption_percent": 13.0}, "structure": {"cell": {"a": 9.703, "b": 5.598, "c": 5.787, "beta": 122.82}, "sites": [["Zn", "2a", 0, 0, 0], ["Co", "2c", 0, 0, 0.5], ["Co", "2d", 0, 0.5, 0.5], ["Co", "4f", 0.25, 0.25, 0.5], ["O", "4i", 0.2317, 0, 0.6914], ["O", "4i", 0.2634, 0, 0.2953], ["O", "8j", 0.0216, 0.2446, 0.2958]], "relaxed_in": "r²SCAN+U (U = 2.3 eV on Co)", "starting_structure": "a calculated one from the Alexandria database"}, "ground_state": {"method": "r²SCAN+U", "program": "dft", "energy_above_hull_meV_per_atom": 152, "magnetic_order": "antiferromagnetic"}, "notes_on_the_results": {"notes": ["Every transition is moved up by 0.97 eV, which makes the least direct gap 2.40 eV, as in HSE06. The band gap in HSE06 is 2.35 eV, and without phonons nothing is absorbed between the two.", "The transition across r²SCAN+U's least direct gap, at the zone-boundary point k = (1, 0, 0), is weak: its Kane energy 2|p|²/m is 0.12 eV, as a mean over polarisations. No transition at that point up to 3.0 eV higher has a mean Kane energy of 1 eV.", "Some polarisation reaches 1 per μm at 2.40 eV, and at 2.76 eV all of them do, a spread of 0.35 eV. The first polarisation lies nearly perpendicular to the bc plane and the last nearly perpendicular to the ab plane, 66° apart.", "Up to 9 eV, the mean ε₂, smoothed by 0.1 eV, has peaks of 9.2 at 4.6 eV and 8.8 at 5.5 eV.", "The mean index rises by 0.3543 from 656 to 486 nm, for an Abbe number of 5.2, which doesn't count, since the crystal absorbs at or near those wavelengths.", "Sunlight (AM1.5G) offers 8.2 mA/cm² above the band gap of 2.35 eV, of which a film 500 nm thick on a mirror, with no reflection at its front, absorbs 6.9. With only the radiative loss of a perfect absorber with that gap, a film's efficiency would be 13.0%.", "The remaining notes are on the crystal's structure and ground state.", "The crystal's relaxation began in space group R-3m with 13 atoms in the primitive cell, and didn't keep that symmetry.", "Learned potentials relaxed some other structures of this formula and put them higher, and DFT didn't calculate them, so one may still be lower."]}, "run_times": {"this_property": ["HSE06 single point with band energies (13 atoms, 60 k-points, bands at 6 k-points, spin-polarised): 64 s on 16 vCPUs (AMD EPYC).", "r²SCAN+U single point with independent-particle optics, with its SCF unconverged, 2 runs (13 atoms, 7×7×7 k-mesh, 53 empty bands, spin-polarised): 2.5 to 7.1 min each on 16 vCPUs (AMD EPYC).", "r²SCAN+U single point with independent-particle optics (13 atoms, 7×7×7 k-mesh, 53 empty bands, k·p interpolation between the k-points, spin-polarised): 13 min on 32 vCPUs (AMD EPYC).", "r²SCAN+U single point with independent-particle optics (13 atoms, 7×7×7 k-mesh, 1 k-point for the optics, 37 empty bands, spin-polarised): 16 min on 16 vCPUs (AMD EPYC).", "Together these used 14 vCPU-hours."]}}